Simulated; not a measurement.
{"formula": "NiSc2N2", "space_group": "I4/mmm", "property": "relaxed structure and formation energy", "method": {"name": "r²SCAN", "program": "dft", "known_error": "On compounds other than oxides and halides in our tests, it missed measured formation enthalpies by 0.06 eV per atom and volumes by 1.6% on average. Its competing phases and elements may have used any of our builds. Put on one zero, their energies agreed within 0.13 meV per atom in nine of ten, but about one magnetic run in fifty ended in another state."}, "notes": ["A learned potential took the relaxation's first steps, and DFT finished it. No distortion of lower symmetry was looked for, except any that an order of spins or orbitals brings, so the crystal may be unstable against one.", "The hull is built from a list of measured and predicted phases of these elements, in the same method. Most of those were relaxed by a learned potential and then loosely by DFT, which in a few left the potential's cell as it was.", "In our tests the cohesive energies of 22 transition metals missed by 0.4 eV per atom on average, and a compound carries its elements' errors in proportion.", "The states at the Fermi level are averaged over about 0.1 eV.", "Our list of phases has no other structure of this formula, so none was compared."], "values": {"formation_energy_eV_per_atom": -1.609, "energy_above_hull_meV_per_atom": 135, "cohesive_energy_eV_per_atom": 6.07, "band_gap_eV": 0.0, "states_at_fermi_level_per_eV_per_atom": 0.15, "unenhanced_sommerfeld_coefficient_mJ_per_K2_per_mol_of_atoms": 0.36, "density_g_per_cm3": 5.01, "volume_Å3_per_atom": 11.71, "magnetic_order": "none", "dimensions_of_bonding": 3, "is_polar": false, "nearest_neighbours_Å": {"Ni–N": 1.87, "Sc–N": 2.16}, "neighbours": {"Ni": "2 N at 1.87 Å (180° apart) and 8 Sc at 2.89 Å", "Sc": "5 N (1 at 2.16 and 4 at 2.23 Å), 4 Ni at 2.89 Å and 8 Sc (4 at 3.14 and 4 at 3.16 Å)", "N": "1 Ni at 1.87 Å and 5 Sc (1 at 2.16 and 4 at 2.23 Å)"}, "shortest_distances_of_other_pairs_Å": {"Ni–Ni": 3.16}, "lowest_mixture_of_other_formulas": [{"formula": "ScN", "space_group": "Fm-3m", "share_of_atoms": 0.8, "formation_energy_eV_per_atom": -2.18, "structure_is_from": "the Materials Project"}, {"formula": "Ni", "share_of_atoms": 0.2}], "energy_above_that_mixture_meV_per_atom": 135}, "structure": {"cell": {"a": 3.159, "c": 11.732}, "sites": [["Ni", "2a", 0, 0, 0], ["Sc", "4e", 0, 0, 0.3438], ["N", "4e", 0, 0, 0.1598]], "relaxed_in": "r²SCAN", "before_relaxation": {"source": "a calculated one from the Alexandria database", "space_group": "I4/mmm", "cell": {"a": 3.177, "c": 11.788}, "sites": [["Ni", "2a", 0, 0, 0], ["Sc", "4e", 0, 0, 0.3431], ["N", "4e", 0, 0, 0.1598]]}}, "notes_on_the_results": {"notes": ["Through its 5 N, Sc shares edges with 8 Sc, and corners with 4 Sc (Sc–N–Sc 178°). That count leaves out Ni.", "The formation energy is relative to ferromagnetic fcc Ni, hcp Sc (ferromagnetic in r²SCAN, unlike the real metal; the moments lower that metal by about 40 meV per Sc atom) and N₂ molecules.", "No lower state came from starting with parallel spins.", "It has no gap, as the valence and conduction bands overlap, by at least 0.51 eV."]}, "run_times": {"relaxation_and_ground_state": ["The learned potential PET-OMat, first guess at the structure, which DFT may not use (5 atoms): 7 s on 4 vCPUs (Intel Xeon).", "r²SCAN single point, 5 runs (5 atoms): from 5 s (147 k-points, spin-polarised) to 9 s (512 k-points, spin-polarised, light settings) on 4 vCPUs (AMD EPYC), summing to 35 s.", "r²SCAN relaxation (5 atoms, 800 k-points, 6 steps): 12 s on 4 vCPUs (AMD EPYC).", "r²SCAN single point with band energies, 2 runs (5 atoms, 800 k-points): 6 s (bands at 11 k-points) and 11 s (bands at 313 k-points) on 4 vCPUs (AMD EPYC).", "r²SCAN single point with band energies (5 atoms, 800 k-points, bands at 1,067 k-points): 9 s on 16 vCPUs (AMD EPYC).", "Together these used 7.1 vCPU-minutes."]}}